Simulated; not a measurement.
{"formula": "Hg3NpSe2Cl6", "space_group": "C2/m", "property": "refractive index and optical absorption", "method": {"name": "r²SCAN+rVV10 by independent particles, moved to HSE06's gap, without excitons, local fields, phonons or spin–orbit coupling", "program": "dft", "known_error": "We have no test on magnets, and in our tests on 54 other crystals with direct gaps over 1.2 eV, it missed the refractive index measured below the gap by 3% on average."}, "notes": ["In a magnet one shift for all transitions is crude, and those within an ion's own shell, which colour many such crystals, are missing. With Np, spin–orbit coupling could lower the edge by anything from almost nothing to about 1.2 eV, and no value from this spectrum is corrected for that. If p, d or f levels of Hg and Np form a band edge, spin–orbit coupling mixes them, which can brighten a weak or forbidden transition, though not one that parity forbids, and can shrink the spread between polarisations. r²SCAN+rVV10 misplaces the f levels of Np, so the transitions from or to them are unreliable.", "Spin–orbit coupling, which is left out, splits a partly filled f shell, and may change the gap and this spectrum markedly.", "The onsets share the error of HSE06's gap. We have no test on such magnets, and in our tests on four magnetic dioxides of actinides HSE06 missed the measured gap by 0.3 eV on average.", "Coordinates of k are in the reciprocal axes of the conventional cell.", "The remaining notes are on the crystal's structure and ground state.", "A partly filled 5f shell has several states in r²SCAN, and a calculation can end in one that is up to 0.1 eV per atom above the lowest, with another gap and another ranking of the magnetic orders.", "The ground state's moments on neptunium are the spins alone, without the orbital moments that spin–orbit coupling brings. The real moments on neptunium, and their order, may be quite different, or they may vanish.", "r²SCAN puts the filled 5f levels of neptunium too high and the empty ones too low, so the real gap may be much wider than r²SCAN's, as it was by 1.5 to 2 eV in our tests of three dioxides.", "r²SCAN+rVV10 can choose the wrong magnetic order, or give one to a crystal that really has none."], "caution": "Some of these results are doubtful; see the notes after them.", "values": {"refractive_index_at_long_wavelengths": 2.15, "electronic_permittivity": 4.62, "refractive_index_at_589_nm": 2.25, "refractive_index_at_589_nm_by_polarisation": {"nearly perpendicular to the ab plane": 2.06, "along b": 2.25, "at 3° from a": 2.42}, "birefringence_at_long_wavelengths": 0.302, "birefringence_at_589_nm": 0.358, "abbe_number": 16, "onset_of_direct_absorption_at_1_per_μm_eV": 3.18, "onset_above_band_gap_eV": 0.43, "onset_of_direct_absorption_at_10_per_μm_eV": 3.96, "direct_absorption_at_589_nm_per_μm": 0, "efficiency_of_an_ideal_solar_cell_0.5_μm_thick_by_direct_absorption_percent": 1.8}, "structure": {"cell": {"a": 15.424, "b": 7.552, "c": 6.471, "beta": 115.31}, "sites": [["Hg", "2a", 0, 0, 0], ["Hg", "4e", 0.25, 0.25, 0], ["Np", "2d", 0, 0.5, 0.5], ["Se", "4i", 0.1811, 0, 0.1458], ["Cl", "4i", 0.4056, 0, 0.0512], ["Cl", "8j", 0.1105, 0.2495, 0.4762]], "relaxed_in": "r²SCAN+rVV10", "starting_structure": "a calculated one from the Alexandria database"}, "ground_state": {"method": "r²SCAN+rVV10", "program": "dft", "energy_above_hull_meV_per_atom": 37, "magnetic_order": "ferromagnetic", "kind_of_order_is_decided_in_this_method": false}, "notes_on_the_results": {"notes": ["Every transition is moved up by 1.35 eV, which makes the least direct gap 2.99 eV, as in HSE06. The band gap in HSE06 is 2.75 eV, and without phonons nothing is absorbed between the two.", "The transition across r²SCAN+rVV10's least direct gap, at the zone-boundary point k = (0.5, 0.5, 0), is forbidden or nearly so: its Kane energy 2|p|²/m is under 0.01 eV. The first transition at that point whose mean Kane energy is 1 eV or more lies 1.79 eV higher.", "Some polarisation reaches 1 per μm at 3.15 eV, but from 3.39 to 3.59 eV none does, and only at 3.80 eV do they all. The first polarisation lies at 25° from c and the last at 49° from c, 75° apart. In between, the strongest absorption falls back to 0.37 per μm, at 3.46 eV.", "Up to 10 eV, the mean ε₂, smoothed by 0.1 eV, has peaks of 6.8 at 5.1 eV and 4.5 at 8.0 eV.", "Sunlight (AM1.5G) offers 3.5 mA/cm² above the band gap of 2.75 eV, of which a film 500 nm thick on a mirror, with no reflection at its front, absorbs 0.8 by direct transitions. With only the radiative loss of a perfect absorber with that gap, a film's efficiency would be 1.8%.", "A weaker band lies below the main absorption, and the onset at 1 per μm may be either's.", "The remaining notes are on the crystal's structure and ground state.", "The magnetic order is undecided, since the lowest states are too close to rank with confidence.", "The gap depends on the order: in r²SCAN+rVV10 and on the same k-points, another state, with opposed spins and no net moment, has a gap that is 0.07 eV wider."]}, "run_times": {"this_property": ["HSE06 single point with band energies, 2 runs (12 atoms, 30 k-points, bands at 6 k-points, spin-polarised): 3.8 to 4.1 min each on 16 vCPUs (AMD EPYC).", "PBEsol+U single point, 3 runs (12 atoms, 8 k-points, spin-polarised): 12 to 97 s each on 4 vCPUs (Intel Xeon), summing to 2.3 min.", "PBEsol+U search for the lowest filling of the orbitals (12 atoms, 8 k-points, spin-polarised, light settings): 1.9 min on 4 vCPUs (Intel Xeon).", "r²SCAN+rVV10 single point with independent-particle optics, 2 runs (12 atoms, 128 k-points, spin-polarised): 54 s (1 k-point for the optics, 35 empty bands) and 11 min (73 empty bands, k·p interpolation between the k-points) on 16 vCPUs.", "Together these used 5.6 vCPU-hours."]}}